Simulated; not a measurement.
{"material": "amorphous SiO₂/largely crystalline HfO₂ with an oxide layer of 50% La and 50% Na", "family": "dipole layers between amorphous silica and largely crystalline hafnia", "design": {"dopant": "Na", "codopant": "La", "share": 50}, "added_cations_1e14_per_cm2": {"La": 3.63, "Na": 3.63}, "method": "Learned potentials made this structure. NEP89 quenched the two films, and PET-MAD relaxed them, and then, with every mass set to 25 u, melted the middle of the stack at 5000 K, held it at 3200 K for 4.5 ps, cooled it to 1400 K in 9 ps and then to 100 K, and relaxed it. r²SCAN at 500 eV (PAW, Γ point, dipole correction) then relaxed it for up to 12 steps, towards 0.12 eV/Å. Atoms tagged 0 stayed where the potentials put them, and those tagged 2 moved as one body. The undoped stacks' and crystalline oxides' values were calculated beforehand in the DFT code, with the same PAW files. A threshold shift is the vacuum step of a blank, which is the same stack with a layer of HfO₂, less this stack's.", "check_against_measurements": "This method missed its check: for six elements, differences between mean shifts were 0.32 V off, where 0.25 was allowed and predicting no change gives 0.44. That supports a large change's direction, and not its size. The other quantities are unchecked. No measured shift was compared for Na.", "limits": "There is no silicon channel, gate metal or fixed charge, and the layer was put at the interface by hand. The potentials have no explicit long-range electrostatics. PET-MAD's energies favour large dipoles more than r²SCAN's do, so it probably exaggerates differences between layers. The slab's free faces can set its gap. The melt's height is fixed by an assumed volume for each oxide, which the added thickness mostly repeats.", "note": "This is one small glass. Its step scatters from glass to glass by 0.6 to 1.2 V, depending on the layer, so only the mean of many is a prediction. A state's shares are as the DFT code divides it among the atoms, and another division would give other shares.", "zero_of_the_shifts": "The blank only adds HfO₂ to HfO₂, which should shift nothing, yet its vacuum step lies 0.26 ± 0.05 V from that of the stack with no layer, for an unknown cause. So the zero of these shifts is unsure by about that much, and those from the blank were mostly more negative than the measured ones.", "threshold_shift_of_all_cells_V": {"mean": -1.167, "standard_error": 0.083, "cells": 125, "mean_from_the_stack_with_no_layer": -0.897}, "r2SCAN": {"vacuum_step_hafnia_less_silica_eV": 0.605, "slab_gap_eV": 3.61, "highest_filled_state_shares": {"O": 0.95, "Si": 0.0, "Hf": 0.04, "La": 0.0, "Na": 0.0}, "lowest_empty_state_shares": {"O": 0.67, "Si": 0.29, "Hf": 0.0, "La": 0.01, "Na": 0.02}, "threshold_shift_V": -2.189, "largest_force_left_eV_per_angstrom": 0.061, "dopants": {"La": {"effective_coordination_number": 4.85, "oxygen_bond_angstrom": 2.384, "share_of_its_oxygens_on_Si": 0.4, "share_of_its_oxygens_on_Hf": 0.6}, "Na": {"effective_coordination_number": 4.5, "oxygen_bond_angstrom": 2.387, "share_of_its_oxygens_on_Si": 0.74, "share_of_its_oxygens_on_Hf": 0.32}}, "Si_O_Si_bridges": 41, "oxygens_on_one_Si": 14, "O_O_bonds": 0}, "structure_from_the_learned_potentials": {"cell_angstrom": [10.5, 10.5, 29.0], "elements": "O O Si O O O O Si O O O Si O O O Si O Si Si O O O O O O O Si O Si Si O O O Si O O Si O Si O Si O O O O Si O O Si O Si O O O O Si O O Si O O Si Si O O Si Si O Si Si O O O Hf O Hf O Hf Hf Hf Hf Hf O O O O O Hf O O O O O O O Hf O Hf O Hf O Hf O O Hf O Hf O Hf O O O Hf O O O O Hf O O O O O Hf O Hf Hf O O O Hf O Hf O O O O Hf O Hf O O O O O La La Na O O O O Na O La O Na O La Na", "tags": "0111011001111001111101001101100101010000011001100000110001111011000011011112221212222212111212112221222111221211112221221212112112111111222221211111111111111111", "positions_angstrom": [[8.967, 6.445, 8.469], [7.937, 9.547, 15.341], [1.27, 3.324, 12.243], [4.842, 6.951, 9.95], [9.405, 0.626, 8.355], [9.277, 6.669, 12.754], [9.423, 5.043, 10.672], [9.169, 3.607, 6.6], [5.308, 5.463, 5.641], [2.079, 9.722, 17.957], [5.742, 10.049, 13.894], [7.878, 7.368, 12.25], [4.238, 8.402, 12.243], [7.286, 8.563, 8.233], [1.901, 3.538, 7.882], [0.088, 0.403, 11.928], [9.12, 0.48, 11.066], [2.034, 4.337, 9.294], [9.827, 10.396, 9.718], [3.228, 9.186, 9.968], [4.008, 9.13, 7.722], [3.662, 4.678, 9.467], [6.119, 5.39, 8.074], [0.86, 5.498, 9.142], [6.452, 1.704, 10.852], [3.163, 9.944, 14.178], [3.455, 10.267, 8.717], [0.14, 4.383, 12.79], [4.555, 8.404, 10.648], [6.698, 5.622, 6.522], [3.082, 10.198, 5.56], [0.817, 10.486, 10.435], [2.336, 0.606, 7.893], [7.372, 9.974, 13.896], [7.866, 4.524, 6.175], [0.515, 1.898, 12.378], [9.377, 0.523, 6.728], [7.292, 7.122, 6.166], [1.704, 3.716, 6.279], [3.676, 7.601, 5.426], [1.979, 0.696, 6.298], [0.201, 9.892, 13.123], [6.742, 6.406, 12.888], [3.804, 6.419, 7.606], [4.608, 0.813, 9.24], [3.078, 6.136, 16.659], [4.351, 0.509, 11.891], [8.884, 2.026, 6.276], [8.414, 7.812, 9.143], [9.402, 3.874, 8.185], [4.685, 5.792, 8.797], [0.396, 0.261, 6.151], [1.656, 3.48, 10.616], [2.631, 3.463, 13.029], [2.661, 4.949, 5.716], [9.754, 5.168, 9.09], [0.123, 4.007, 5.918], [1.146, 6.564, 11.653], [4.296, 9.864, 13.106], [5.389, 3.2, 13.263], [7.838, 7.414, 10.609], [7.172, 8.71, 6.599], [10.34, 5.754, 11.919], [5.824, 9.425, 10.462], [8.358, 9.813, 6.23], [4.127, 9.036, 6.105], [3.829, 6.07, 6.023], [2.122, 2.226, 5.723], [6.84, 5.732, 14.429], [5.444, 0.521, 10.639], [5.762, 9.239, 5.933], [9.686, 8.797, 9.378], [8.876, 4.418, 17.931], [7.292, 3.026, 18.376], [3.939, 2.826, 16.008], [3.829, 9.326, 22.039], [0.327, 5.445, 23.519], [2.076, 1.489, 23.142], [4.009, 3.997, 14.469], [7.324, 4.082, 22.049], [5.536, 5.641, 19.499], [2.077, 6.742, 23.147], [9.067, 5.492, 21.567], [7.329, 7.89, 23.574], [9.064, 0.241, 21.556], [0.326, 7.888, 23.57], [3.854, 9.586, 19.957], [0.326, 4.079, 22.044], [0.348, 8.508, 15.956], [7.31, 9.615, 19.825], [5.283, 9.596, 17.768], [5.579, 8.212, 21.758], [2.682, 5.687, 15.187], [2.076, 5.491, 21.564], [9.348, 6.958, 17.66], [0.319, 8.361, 18.058], [7.324, 2.637, 23.572], [7.326, 9.328, 22.039], [9.073, 2.966, 21.755], [9.024, 0.38, 19.42], [9.076, 8.212, 21.755], [0.325, 9.327, 22.041], [7.321, 0.195, 23.513], [0.449, 4.351, 19.673], [9.019, 5.834, 19.365], [4.415, 7.039, 16.931], [9.072, 1.491, 23.141], [5.575, 2.965, 21.758], [2.011, 0.632, 19.461], [5.578, 5.494, 21.566], [3.879, 1.557, 19.537], [7.58, 6.716, 15.479], [0.113, 3.025, 18.078], [3.781, 4.302, 19.936], [3.828, 0.192, 23.512], [2.078, 2.962, 21.752], [0.327, 2.635, 23.565], [5.624, 0.389, 19.408], [5.574, 0.242, 21.554], [3.827, 7.886, 23.57], [7.324, 1.637, 19.798], [2.077, 8.212, 21.755], [2.002, 2.178, 18.015], [5.578, 6.741, 23.152], [9.283, 9.704, 17.767], [3.947, 3.014, 18.04], [5.574, 1.488, 23.142], [3.861, 6.9, 19.57], [2.866, 4.848, 17.688], [0.318, 0.194, 23.512], [3.686, 8.491, 18.255], [0.203, 1.573, 19.649], [2.096, 5.722, 19.474], [7.161, 6.773, 19.168], [0.391, 6.881, 19.615], [0.294, 9.564, 19.879], [7.323, 5.445, 23.529], [9.075, 6.742, 23.151], [3.823, 2.634, 23.572], [3.827, 4.078, 22.046], [2.074, 0.239, 21.559], [0.259, 3.613, 16.207], [3.826, 5.444, 23.521], [5.654, 4.335, 18.002], [7.901, 4.479, 14.353], [9.738, 5.473, 15.645], [7.491, 2.825, 12.638], [1.298, 8.067, 10.15], [8.936, 1.841, 17.791], [2.026, 7.084, 17.611], [7.322, 4.353, 19.975], [8.089, 0.905, 13.674], [4.544, 0.573, 15.8], [5.354, 5.389, 14.868], [10.141, 10.437, 15.408], [5.729, 1.788, 17.818], [1.85, 8.056, 13.711], [7.784, 8.875, 12.766], [7.315, 8.263, 17.214], [4.181, 2.906, 11.388]]}, "structure_after_r2SCAN": {"cell_angstrom": [10.5, 10.5, 29.0], "elements": "O O Si O O O O Si O O O Si O O O Si O Si Si O O O O O O O Si O Si Si O O O Si O O Si O Si O Si O O O O Si O O Si O Si O O O O Si O O Si O O Si Si O O Si Si O Si Si O O O Hf O Hf O Hf Hf Hf Hf Hf O O O O O Hf O O O O O O O Hf O Hf O Hf O Hf O O Hf O Hf O Hf O O O Hf O O O O Hf O O O O O Hf O Hf Hf O O O Hf O Hf O O O O Hf O Hf O O O O O La La Na O O O O Na O La O Na O La Na", "tags": "0111011001111001111101001101100101010000011001100000110001111011000011011112221212222212111212112221222111221211112221221212112112111111222221211111111111111111", "positions_angstrom": [[8.967, 6.445, 8.469], [8.006, 9.396, 15.285], [1.341, 3.265, 12.212], [4.841, 6.931, 9.942], [9.405, 0.626, 8.355], [9.372, 6.656, 12.697], [9.463, 4.996, 10.676], [9.169, 3.607, 6.6], [5.308, 5.463, 5.641], [2.34, 9.431, 17.744], [5.817, 9.984, 13.862], [7.932, 7.29, 12.223], [4.312, 8.376, 12.21], [7.286, 8.563, 8.233], [1.901, 3.538, 7.882], [0.142, 0.38, 11.89], [9.154, 0.446, 11.066], [2.029, 4.34, 9.291], [9.839, 10.388, 9.703], [3.241, 9.181, 9.963], [4.008, 9.13, 7.722], [3.659, 4.67, 9.445], [6.119, 5.39, 8.074], [0.86, 5.498, 9.142], [6.613, 1.586, 10.65], [3.226, 9.934, 14.103], [3.455, 10.267, 8.717], [0.28, 4.381, 12.782], [4.578, 8.39, 10.618], [6.698, 5.622, 6.522], [3.082, 10.198, 5.56], [0.846, 10.51, 10.368], [2.336, 0.606, 7.893], [7.44, 9.882, 13.867], [7.866, 4.524, 6.175], [0.488, 1.892, 12.336], [9.377, 0.523, 6.728], [7.292, 7.122, 6.166], [1.704, 3.716, 6.279], [3.676, 7.601, 5.426], [1.979, 0.696, 6.298], [0.327, 9.815, 13.016], [6.833, 6.278, 12.829], [3.804, 6.419, 7.606], [4.608, 0.813, 9.24], [3.346, 5.855, 16.465], [4.487, 0.473, 11.847], [8.884, 2.026, 6.276], [8.414, 7.812, 9.143], [9.402, 3.874, 8.185], [4.685, 5.792, 8.797], [0.396, 0.261, 6.151], [1.652, 3.439, 10.574], [2.74, 3.282, 12.919], [2.661, 4.949, 5.716], [9.754, 5.168, 9.09], [0.123, 4.007, 5.918], [1.237, 6.512, 11.592], [4.38, 9.836, 13.064], [5.546, 3.114, 12.978], [7.852, 7.366, 10.585], [7.172, 8.71, 6.599], [10.426, 5.721, 11.886], [5.857, 9.368, 10.358], [8.358, 9.813, 6.23], [4.127, 9.036, 6.105], [3.829, 6.07, 6.023], [2.122, 2.226, 5.723], [7.025, 5.517, 14.32], [5.531, 0.464, 10.566], [5.762, 9.239, 5.933], [9.693, 8.793, 9.362], [9.128, 4.102, 17.7], [7.544, 2.711, 18.132], [4.189, 2.545, 15.798], [4.088, 8.987, 21.811], [0.586, 5.106, 23.291], [2.335, 1.15, 22.914], [4.208, 3.764, 14.31], [7.584, 3.743, 21.821], [5.79, 5.316, 19.286], [2.336, 6.402, 22.919], [9.326, 5.153, 21.339], [7.588, 7.551, 23.346], [9.324, -0.098, 21.328], [0.586, 7.548, 23.341], [4.11, 9.27, 19.743], [0.586, 3.74, 21.816], [0.576, 8.294, 15.759], [7.559, 9.295, 19.582], [5.511, 9.304, 17.562], [5.839, 7.872, 21.53], [2.933, 5.439, 14.985], [2.335, 5.152, 21.335], [9.622, 6.646, 17.464], [0.578, 8.066, 17.845], [7.583, 2.298, 23.343], [7.585, 8.989, 21.811], [9.332, 2.626, 21.527], [9.278, 0.083, 19.216], [9.335, 7.872, 21.527], [0.585, 8.988, 21.812], [7.58, -0.144, 23.285], [0.696, 4.048, 19.432], [9.291, 5.502, 19.154], [4.686, 6.748, 16.753], [9.332, 1.152, 22.913], [5.834, 2.626, 21.529], [2.252, 0.33, 19.248], [5.837, 5.155, 21.337], [4.122, 1.244, 19.324], [7.808, 6.483, 15.344], [0.371, 2.725, 17.841], [4.044, 3.975, 19.703], [4.087, -0.147, 23.284], [2.337, 2.623, 21.524], [0.586, 2.296, 23.336], [5.87, 0.085, 19.194], [5.833, -0.097, 21.325], [4.086, 7.547, 23.341], [7.59, 1.323, 19.554], [2.336, 7.873, 21.527], [2.25, 1.865, 17.786], [5.837, 6.402, 22.924], [9.519, 9.389, 17.584], [4.196, 2.714, 17.837], [5.834, 1.149, 22.914], [4.114, 6.582, 19.365], [3.124, 4.558, 17.473], [0.578, -0.145, 23.284], [3.93, 8.191, 18.06], [0.444, 1.283, 19.426], [2.351, 5.423, 19.268], [7.428, 6.436, 18.987], [0.667, 6.582, 19.411], [0.561, 9.263, 19.653], [7.583, 5.106, 23.301], [9.335, 6.403, 22.923], [4.083, 2.295, 23.343], [4.086, 3.739, 21.818], [2.333, -0.1, 21.331], [0.509, 3.334, 15.977], [4.086, 5.105, 23.293], [5.916, 4.024, 17.78], [8.11, 4.297, 14.129], [9.967, 5.221, 15.46], [7.651, 2.665, 12.466], [1.296, 8.15, 10.261], [9.211, 1.512, 17.519], [2.279, 6.797, 17.385], [7.582, 4.011, 19.742], [8.193, 0.79, 13.642], [4.685, 0.296, 15.778], [5.597, 5.071, 14.835], [10.223, 10.264, 15.35], [5.963, 1.481, 17.606], [1.911, 8.039, 13.745], [7.811, 8.801, 12.708], [7.536, 7.972, 17.121], [4.232, 2.845, 11.2]]}, "run_times": ["melt and quench of 2 cells with the learned potential PET-MAD, 64 runs (160 atoms): 2,275 to 6,032 s each on 4 vCPUs (AMD EPYC, Intel Xeon).", "r²SCAN relaxation, 125 runs (160 atoms): 146 to 963 s each on 16 vCPUs (AMD EPYC, Intel Xeon).", "HSE06 single point, 4 runs (160 atoms): 442 to 851 s each on 16 vCPUs (AMD EPYC, Intel Xeon)."]}